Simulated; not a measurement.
{"formula": "Pd2HfGa", "space_group": "Fm-3m", "property": "relaxed structure and ground state", "method": {"name": "PBEsol", "program": "dft", "in_general": "The crystal is relaxed with density functional theory in a plane-wave PAW code, using PBEsol, a GGA functional, with spin. DFT starts from a learned potential's guess (PET-MAD or PET-OMat) where that lies near the starting structure, and from the starting structure too where the guess goes far. A few collinear magnetic orders are tried wherever a moment survives, and the relaxation keeps the starting symmetry unless such an order lowers it. All this is at 0 K, for perfectly ordered crystals, without zero-point energy, spin–orbit coupling, a Hubbard U or long-range dispersion forces."}, "structure": {"cell": {"a": 6.342}, "sites": [["Pd", "8c", 0.25, 0.25, 0.25], ["Hf", "4a", 0, 0, 0], ["Ga", "4b", 0.5, 0.5, 0.5]], "relaxed_in": "PBEsol", "starting_structure": "a calculated one from the Alexandria database", "before_relaxation": {"space_group": "Fm-3m", "cell": {"a": 6.421}, "sites": [["Pd", "8c", 0.25, 0.25, 0.25], ["Hf", "4a", 0, 0, 0], ["Ga", "4b", 0.5, 0.5, 0.5]]}}, "values": {"volume_Å3_per_atom": 15.94, "density_g_per_cm3": 12.01, "formation_energy_eV_per_atom": -0.75, "band_gap_eV": 0.0, "magnetic_order": "none"}, "notes_on_the_results": {"notes": ["Relaxed Pd₂HfGa: space group Fm-3m, 4 atoms in the primitive cell, 15.94 Å³ per atom, 12.01 g/cm³", "Neighbours: Pd has 4 Ga at 2.75 Å, 4 Hf at 2.75 Å and 6 Pd at 3.17 Å. Hf has 8 Pd at 2.75 Å and 6 Ga at 3.17 Å. Ga has 8 Pd at 2.75 Å and 6 Hf at 3.17 Å.", "Formation energy: −0.750 eV per atom, from fcc Pd (space group Fm-3m), hcp Hf (space group P6_3/mmc) and α-Ga (space group Cmce).", "Magnetism: no moments. No lower state came from starting with parallel spins.", "Band gap (PBEsol): none, so it is a metal. The density of states at the Fermi level, averaged over about 0.1 eV, is 0.57 per eV per atom."]}, "run_times": {"this_calculation": ["The learned potential PET-MAD, first guess at the structure, which DFT may not use (4 atoms): 13 s on 4 vCPUs (Intel Xeon).", "PBEsol single point, 4 runs (4 atoms): from 3 s (8×8×8 k-mesh, spin-polarised, light settings) to 5 s (8×8×8 k-mesh, light settings) on 4 vCPUs (Intel Xeon), summing to 18 s.", "PBEsol relaxation, 2 runs (4 atoms): 7 s (8×8×8 k-mesh, 5 steps) and 11 s (15×15×15 k-mesh, 3 steps) on 4 vCPUs (Intel Xeon).", "PBEsol single point with band energies (4 atoms, 9×9×9 k-mesh, bands at 132 k-points): 7 s on 4 vCPUs (Intel Xeon).", "Together these used 3.7 vCPU-minutes."]}}